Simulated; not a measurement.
{"formula": "Sb2TeS5", "space_group": "Cmcm", "property": "Seebeck coefficient against doping and temperature", "of": {"carriers": "holes"}, "method": {"name": "Boltzmann equation at a constant relaxation time, on HSE06's bands with spin–orbit coupling, as our own script fitted them to its levels and r²SCAN's", "program": "The DFT code and BoltzTraP2 26.3.1", "known_error": "In our tests on 16 doped crystals with gaps under 1 eV in r²SCAN, it missed 66 measured coefficients by 20 μV/K in the median, and nine in ten by under 70."}, "notes": ["BoltzTraP2 interpolated the bands from 485 k-points that symmetry leaves distinct, and misses further points near the edges by about 4 meV.", "The undoped values hang on the gap, and the coefficient above all on the assumption that electrons and holes have the same relaxation time. At 300 K they hold only for a perfect crystal, since a real one's defects can outnumber so few carriers. At 300 K the coefficient can be tens of μV/K off, since the sums count no state over 18 kT from the Fermi level.", "Each mass is that of one parabolic band with as many holes and the same conductivity or Seebeck coefficient. Those are of the holes alone, and count the undoped crystal's own among them.", "While one sign of carrier conducts, the coefficient depends on how the relaxation time changes with energy, and not on its length. The second set of values has scattering in proportion to the density of states, which in doped crystals missed measurements by more, nearly always falling short, and sometimes had the wrong sign.", "The highest power factor is sought among the dopings of 10¹⁷ to 10²¹ per cm³ that give the coefficient the carriers' own sign, and leave the Fermi level within 0.5 eV of the gap.", "Doping only moves the Fermi level in the static crystal's bands, which is crude at 10²¹ per cm³. Phonon drag and polarons are left out, and whether the crystal can be so doped or so heated isn't calculated.", "The remaining notes are on the crystal's structure and ground state.", "Without spin–orbit coupling, a narrow gap in r²SCAN+rVV10 of a compound of Sb, Te, Hg or Tl can be too wide as well as too narrow."], "caution": "Some of these results are doubtful; see the notes after them.", "values": {"net_doping_per_cm3": [1e+18, 1e+19, 1e+20, 1e+21], "seebeck_coefficient_microvolt_per_K": {"300 K": [555, 360, 188, 67], "600 K": [498, 476, 285, 117], "900 K": [-244, 233, 329, 148]}, "seebeck_coefficient_with_scattering_by_density_of_states_microvolt_per_K": {"300 K": [454, 260, 98, 50], "600 K": [119, 382, 204, 86], "900 K": [-409, -181, 250, 112]}, "seebeck_coefficient_by_axis_microvolt_per_K": {"a": {"300 K": [556, 362, 190, 68], "600 K": [481, 477, 287, 118], "900 K": [-269, 206, 329, 147]}, "b": {"300 K": [545, 350, 177, 59], "600 K": [651, 464, 272, 110], "900 K": [502, 501, 325, 144]}, "c": {"300 K": [557, 362, 182, 57], "600 K": [524, 470, 280, 121], "900 K": [-96, 339, 343, 174]}}, "conductivity_over_relaxation_time_1e18_per_ohm_m_s": {"300 K": [0.061, 0.6, 5.5, 38], "600 K": [0.052, 0.45, 4.3, 35], "900 K": [0.57, 0.55, 3.7, 32]}, "conductivity_over_relaxation_time_by_axis_1e18_per_ohm_m_s": {"a": {"300 K": [0.15, 1.5, 14, 98], "600 K": [0.14, 1.1, 11, 91], "900 K": [1.6, 1.5, 9.5, 83]}, "b": {"300 K": [0.02, 0.2, 1.7, 10], "600 K": [0.014, 0.13, 1.2, 9.2], "900 K": [0.041, 0.11, 1.0, 8.4]}, "c": {"300 K": [0.0092, 0.091, 0.84, 5.1], "600 K": [0.0074, 0.065, 0.62, 4.7], "900 K": [0.059, 0.072, 0.54, 4.7]}}, "undoped_seebeck_coefficient_microvolt_per_K": {"300 K": -654, "600 K": -393, "900 K": -291}, "undoped_seebeck_coefficient_with_scattering_by_density_of_states_microvolt_per_K": {"300 K": -919, "600 K": -565, "900 K": -412}, "undoped_seebeck_coefficient_by_axis_microvolt_per_K": {"a": {"300 K": -705, "600 K": -420, "900 K": -312}, "b": {"300 K": 932, "600 K": 596, "900 K": 479}, "c": {"300 K": -655, "600 K": -314, "900 K": -155}}, "undoped_conductivity_over_relaxation_time_1e18_per_ohm_m_s": {"300 K": 2.5e-05, "600 K": 0.043, "900 K": 0.62}, "undoped_conductivity_over_relaxation_time_by_axis_1e18_per_ohm_m_s": {"a": {"300 K": 7e-05, "600 K": 0.12, "900 K": 1.8}, "b": {"300 K": 2.3e-06, "600 K": 0.0028, "900 K": 0.036}, "c": {"300 K": 3.9e-06, "600 K": 0.0053, "900 K": 0.064}}, "undoped_carriers_of_each_sign_per_cm3": {"300 K": 94000000000000.0, "600 K": 1.8e+17, "900 K": 3e+18}, "fermi_level_below_the_valence_band_top_eV": {"300 K": [-0.1, -0.04, 0.04, 0.15], "600 K": [-0.27, -0.15, -0.03, 0.14], "900 K": [-0.37, -0.28, -0.1, 0.11]}, "conductivity_mass_in_electron_masses": {"300 K": [0.46, 0.47, 0.52, 0.75], "600 K": [0.63, 0.63, 0.65, 0.81], "900 K": [0.75, 0.75, 0.77, 0.88]}, "seebeck_mass_in_electron_masses": {"300 K": [1.6, 1.6, 1.9, 2.3], "600 K": [2.0, 2.1, 2.1, 2.2], "900 K": [2.1, 2.1, 2.1, 2.0]}, "highest_power_factor_over_relaxation_time_1e10_W_per_m_K2_s": {"300 K": 23, "600 K": 52, "900 K": 72}, "doping_at_that_power_factor_per_cm3": {"300 K": 4e+20, "600 K": 5e+20, "900 K": 7e+20}, "seebeck_coefficient_at_that_power_factor_microvolt_per_K": {"300 K": 116, "600 K": 158, "900 K": 172}, "gap_of_these_bands_eV": 0.65}, "structure": {"cell": {"a": 5.376, "b": 14.383, "c": 12.362}, "sites": [["Sb", "8f", 0, 0.1677, 0.0648], ["Te", "4c", 0, 0.8305, 0.25], ["S", "4c", 0, 0.289, 0.25], ["S", "8f", 0, 0.0589, 0.609], ["S", "8f", 0, 0.3082, 0.5488]], "relaxed_in": "r²SCAN+rVV10", "starting_structure": "a calculated one from the Alexandria database"}, "ground_state": {"method": "r²SCAN+rVV10", "program": "dft", "energy_above_hull_meV_per_atom": 120, "magnetic_order": "none"}, "notes_on_the_results": {"notes": ["The bands are r²SCAN's, corrected by a fit to HSE06's own levels at 48 k-points. Near the edges the fit misses a point that is left out of it by about 9 meV, on average.", "The bands have a gap of 0.65 eV, against a gap of 0.43 eV in r²SCAN with spin–orbit coupling. HSE06 was made self-consistent on a thin k-mesh, which can widen a narrow gap by about 0.05 eV.", "Within 0.3 eV of their top, the valence bands have maxima at a point near k = (0.39, 1, 0) (2 valleys), at a point near k = (0.42, 1, 0.03) (2 valleys, 0.06 eV lower), at the zone-boundary point k = (0.5, 0.5, 0) (one valley, 0.23 eV lower) and at a point near k = (0, 0, 0.22) (2 valleys, 0.28 eV lower). Here k is in the reciprocal axes of the conventional cell. Near the valence band's top the fit misses one of HSE06's own levels by 36 meV, so a valley there may be only the fit's, and the holes' masses and coefficients may be well off. Valleys with a barrier of under 15 meV between them count as one.", "The undoped crystal's own electrons and holes change the coefficient by 10 μV/K or more up to 10¹⁸ per cm³ at 600 K and up to 10¹⁹ at 900 K, and the second set's often at heavier doping and lower temperature too. Those values, of which some even have their sign reversed, hang on the gap, and on giving electrons and holes the same relaxation time.", "The values without an axis are for grains of all orientations side by side. It can conduct under 5% as well along b and along c as it does at best, so the coefficient there is of little use, and a few carriers of the other sign can set it."]}, "run_times": {"this_property": ["r²SCAN single point, 2 runs (16 atoms): 10 s (24 k-points) and 17 s (80 k-points) on 4 vCPUs (AMD EPYC).", "r²SCAN single point with band energies, 3 runs (16 atoms, 72 k-points): from 7 s (bands at 23 k-points) to 13 s (bands at 73 k-points) on 16 vCPUs (AMD EPYC), summing to 27 s.", "r²SCAN+SOC single point with band energies, 9 runs (16 atoms, 48 k-points): from 16 s (bands at 4 k-points) to 82 s (bands at 88 k-points) on 16 vCPUs (AMD EPYC), summing to 8.1 min.", "Gaussian-process model of a hybrid's correction to the bands, 4 runs: 4 to 5 s each on 4 vCPUs (AMD EPYC), summing to 17 s.", "HSE06+SOC single point with band energies, 4 runs (16 atoms, 12 k-points, light settings): from 82 s (bands at 9 k-points) to 1.9 min (bands at 12 k-points) on 32 vCPUs (AMD EPYC), summing to 6.1 min.", "BoltzTraP2, band interpolation and Boltzmann transport (16 atoms, 11 bands, 485 irreducible k-points): 11 s on 4 vCPUs (AMD EPYC).", "BoltzTraP2, band interpolation and search for valleys (16 atoms, 11 bands, 485 irreducible k-points): 8 s on 4 vCPUs (AMD EPYC).", "Together these used 5.6 vCPU-hours."]}}